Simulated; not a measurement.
{"formula": "ZnGa9Al2", "space_group": "P4/mmm", "property": "relaxed structure and formation energy", "method": {"name": "r²SCAN", "program": "dft", "known_error": "On alloys and other crystals with few anions or none in our tests, it missed measured formation enthalpies by 0.05 eV per atom and volumes by 1.5% on average. Its competing phases and elements may have used any of our builds. Put on one zero, their energies agreed within 0.13 meV per atom in nine of ten, but about one magnetic run in fifty ended in another state."}, "notes": ["A learned potential took the relaxation's first steps, and DFT finished it. No distortion of lower symmetry was looked for, except any that an order of spins or orbitals brings, so the crystal may be unstable against one.", "The hull is built from a list of measured and predicted phases of these elements, in the same method. Most of those were relaxed by a learned potential and then loosely by DFT, which in a few left the potential's cell as it was.", "The states at the Fermi level are averaged over about 0.1 eV.", "A label such as Ga1 counts that element's sites, in the structure's order.", "The formation energy is relative to hcp Zn, α-Ga and fcc Al.", "Our list of phases has no other structure of this formula, so none was compared."], "values": {"formation_energy_eV_per_atom": 0.153, "energy_above_hull_meV_per_atom": 153, "cohesive_energy_eV_per_atom": 2.7, "band_gap_eV": 0.0, "states_at_fermi_level_per_eV_per_atom": 0.39, "unenhanced_sommerfeld_coefficient_mJ_per_K2_per_mol_of_atoms": 0.92, "density_g_per_cm3": 5.91, "volume_Å3_per_atom": 17.5, "magnetic_order": "none", "dimensions_of_bonding": 3, "is_polar": false, "nearest_neighbours_Å": {"Zn–Al": 2.68, "Ga–Ga": 2.69}, "neighbours": {"Zn": "2 Al at 2.68 Å and 8 Ga at 2.88 Å", "Ga1": "10 Ga (2 at 2.70 and 8 at 2.88 Å)", "Ga2": "6 Ga (2 at 2.70 and 4 at 2.88 Å) and 4 Al at 2.89 Å", "Ga3": "10 Ga (2 at 2.70 and 8 at 2.88 Å)", "Ga4": "6 Ga (1 at 2.69, 1 at 2.70 and 4 at 2.88 Å), 2 Al at 2.87 Å and 2 Zn at 2.88 Å", "Al": "1 Zn at 2.68 Å, 1 Al at 2.75 Å and 8 Ga (4 at 2.87 and 4 at 2.89 Å)"}, "lowest_mixture_of_other_formulas": [{"formula": "Ga", "share_of_atoms": 0.75}, {"formula": "Al", "share_of_atoms": 0.167}, {"formula": "Zn", "share_of_atoms": 0.083}], "energy_above_that_mixture_meV_per_atom": 153}, "structure": {"cell": {"a": 5.092, "c": 8.097}, "sites": [["Zn", "1a", 0, 0, 0], ["Ga", "1c", 0.5, 0.5, 0], ["Ga", "2e", 0, 0.5, 0.5], ["Ga", "2h", 0.5, 0.5, 0.3334], ["Ga", "4i", 0, 0.5, 0.1662], ["Al", "2g", 0, 0, 0.3304]], "relaxed_in": "r²SCAN", "before_relaxation": {"source": "a calculated one from the Alexandria database", "space_group": "P4/mmm", "cell": {"a": 5.029, "c": 8.622}, "sites": [["Zn", "1a", 0, 0, 0], ["Ga", "1c", 0.5, 0.5, 0], ["Ga", "2e", 0, 0.5, 0.5], ["Ga", "2h", 0.5, 0.5, 0.3306], ["Ga", "4i", 0, 0.5, 0.1665], ["Al", "2g", 0, 0, 0.3305]]}}, "notes_on_the_results": {"notes": ["No moments survive from a start with parallel spins."]}, "run_times": {"relaxation_and_ground_state": ["The learned potential PET-MAD, first guess at the structure, which DFT may not use (12 atoms): 14 s on 4 vCPUs (AMD EPYC).", "r²SCAN single point, 4 runs (12 atoms): from 13 s (150 k-points, light settings) to 28 s (392 k-points) on 4 vCPUs (Intel Xeon), summing to 81 s.", "r²SCAN relaxation, 2 runs (12 atoms): 15 s (392 k-points, 4 steps) and 17 s (192 k-points, 9 steps) on 16 vCPUs (Intel Xeon).", "r²SCAN single point with band energies (12 atoms, 216 k-points, bands at 123 k-points): 21 s on 16 vCPUs (Intel Xeon).", "Together these used 20 vCPU-minutes."]}}